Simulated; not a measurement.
{"formula": "GdOs2B2", "space_group": "Fddd", "property": "plasma frequency and Fermi velocity", "method": {"name": "r²SCAN", "program": "The DFT code and BoltzTraP2 26.3.1", "known_error": "In our tests on 28 metals, its plasma frequencies missed the measured ones by 13% in the median and were mostly too high, most of all in the magnets Fe and FeSn, at 1.7 and 2.6 times the measured."}, "notes": ["BoltzTraP2 interpolated the bands from 619 irreducible k-points. The sums over the Fermi surface are at 300 K, without spin–orbit coupling. The plasma frequency is Drude's, unscreened. All electrons are taken to have one mean free path λ, which isn't calculated. Correlations that make electrons heavier are left out.", "These are the figures of the magnetic order that is given, and can change much with that order.", "The remaining notes are on the crystal's structure and ground state.", "r²SCAN can choose the wrong magnetic order in a metal."], "caution": "The crystal's structure or ground state is in some doubt; see the notes after the results.", "structure": {"origin_choice": 2, "cell": {"a": 6.674, "b": 8.958, "c": 9.835}, "sites": [["Gd", "8a", 0.125, 0.125, 0.125], ["Os", "16g", 0.125, 0.125, 0.4867], ["B", "16f", 0.125, 0.4359, 0.125]], "relaxed_in": "r²SCAN", "starting_structure": "a calculated one from the Materials Project"}, "values": {"plasma_frequency_eV": 2.88, "rms_fermi_velocity_1e5_m_per_s": 4.02, "resistivity_times_mean_free_path_1e-16_ohm_m2": 26.1, "lowest_plasma_frequency_eV": 1.94, "highest_plasma_frequency_eV": 3.36, "resistivity_times_mean_free_path_along_best_axis_1e-16_ohm_m2": 20.1, "resistivity_times_mean_free_path_along_worst_axis_1e-16_ohm_m2": 46.5, "spin_polarisation_of_current_percent": -12}, "ground_state": {"method": "r²SCAN", "program": "dft", "energy_above_hull_meV_per_atom": 0, "magnetic_order": "ferromagnetic", "kind_of_order_is_decided_in_this_method": false}, "notes_on_the_results": {"notes": ["The plasma frequency is 3.36 eV along b, 3.14 along c and 1.94 along a, with a root mean square of 2.88.", "The resistivity times λ is 20.1 × 10⁻¹⁶ Ω m² along b, 22.9 along c and 46.5 along a, with a harmonic mean of 26.1.", "The mean plasma frequency is 1.91 eV for the majority spin and 2.16 eV for the minority spin, which add in squares. In these sums the two spins have 0.17 and 0.12 states per eV and atom, with root-mean-square velocities of 3.48 and 4.69 × 10⁵ m/s. With one relaxation time, the current's spin polarisation is 12%, in favour of the minority spin.", "The remaining notes are on the crystal's structure and ground state.", "The magnetic order is undecided, since the lowest states are too close to rank with confidence."]}, "run_times": {"this_property": ["r²SCAN single point with band energies, 6 runs (10 atoms, 576 k-points, spin-polarised): from 21 s (bands at 106 k-points) to 42 s (bands at 320 k-points) on 16 vCPUs (AMD EPYC), summing to 3.0 min.", "BoltzTraP2, band interpolation and Boltzmann transport, 3 runs (10 atoms, 12 bands): from 7 s (106 irreducible k-points) to 10 s (619 irreducible k-points) on 4 vCPUs (AMD EPYC), summing to 24 s.", "Together these used 49 vCPU-minutes."]}}